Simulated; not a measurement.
{"formula": "CuSO4", "space_group": "P2_1/m", "property": "Bader charges", "method": {"name": "r²SCAN+U+rVV10 (U = 3 eV on Cu), with Bader's analysis of the density", "program": "our DFT code", "known_error": "In our tests on over 100 crystals, our DFT code's and VASP's mean charges of an element differed by 0.01 e in the median, and by about 0.3 e at most, in perchlorates, where our DFT code's match a calculation with all the electrons."}, "notes": ["Sites are numbered by element in the order of the structure's list, and are given only where an element's atoms differ by 0.05 e or more.", "A Bader charge is not an oxidation state: in a salt it's usually smaller, and in an alloy it also counts how the atoms share the space.", "Our own script averages the atoms' charges, and gives any maximum of the density on a bond between two like atoms of a non-metal or metalloid to those atoms.", "The remaining notes are on the crystal's structure and ground state.", "In our tests on ten oxides and oxychlorides of divalent Cu, the gap in r²SCAN with a U missed measured ones by 0.4 eV on average, and was from 1.0 too narrow to 0.4 too wide.", "r²SCAN+U+rVV10 can choose the wrong magnetic order, or give one to a crystal that really has none."], "structure": {"cell": {"a": 4.679, "b": 6.72, "c": 4.65, "beta": 85.86}, "sites": [["Cu", "2a", 0, 0, 0], ["S", "2e", 0.3655, 0.25, 0.1831], ["O", "2e", 0.2336, 0.25, 0.8872], ["O", "2e", 0.6765, 0.25, 0.1598], ["O", "4f", 0.2467, 0.064, 0.3157]], "relaxed_in": "r²SCAN+U+rVV10 (U = 3 eV on Cu)", "starting_structure": "a calculated one from the Open Quantum Materials Database"}, "values": {"mean_charges_e": {"Cu": 1.29, "S": 4.01, "O": -1.33}, "charges_of_unlike_sites_e": {"O1": -1.28, "O2": -1.39, "O3": -1.32}, "mean_basin_volumes_Å3": {"Cu": 9.9, "S": 3.6, "O": 14.7}}, "ground_state": {"method": "r²SCAN+U+rVV10", "program": "our DFT code", "energy_above_hull_meV_per_atom": 107, "magnetic_order": "antiferromagnetic"}, "notes_on_the_results": {"notes": ["The remaining notes are on the crystal's structure and ground state.", "The crystal lies 107 meV per atom above another structure of this formula, a measured one (COD 9009830) in space group Pnma."]}, "run_times": {"this_property": ["Our DFT code, r²SCAN+U+rVV10 single point with Bader charges (24 atoms, 128 k-points, spin-polarised): 50 s on 16 vCPUs (AMD EPYC)."]}}